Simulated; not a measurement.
{"formula": "NaPrO2", "space_group": "I4_1/amd", "property": "point defect", "of": {"defect": "V on Pr's site"}, "method": {"name": "r²SCAN supercell at one k-point, searched from several starting structures in PBEsol, corrected for its size, and set against HSE06's band edges", "program": "VASP 6.6.1, with our DFT code for the band edges and the permittivity, and pydefect 0.10.1 for the correction", "known_error": "Twenty-nine levels of Ti to Cu, nearly all in tetrahedral semiconductors, were 0.2 eV from measured ones on average, but both in gaps of over 3.5 eV were 0.8 too high; formation energies were 0.5 eV off for Schottky and Frenkel pairs, nearly all in halides, and a like calculation of neutral oxygen vacancies was 0.8 eV off."}, "notes": ["Charges from +2 to −4 were calculated, in a supercell of 64 atoms whose images lie 9.6 Å apart. There, at one mean-value k-point, away from Γ, VASP relaxed 37 defect structures with PBEsol, and then, with r²SCAN, the best at each charge that the defect held. A relaxation stops, often at its first step in the second functional, once it is predicted to gain under 4 meV more in the first or 8 meV in the second, and that gain is counted. One that runs out of steps may have up to 50 meV left. The size correction (after Kumagai and Oba) uses a static permittivity of 14 to 27 by axis.", "Only the nearest neighbours are listed, so longer bonds may be left out.", "The remaining notes are on the crystal's structure and ground state.", "Pr is calculated as trivalent, with its 4f electrons held in the core, so their moment and levels are left out. Its PAW file is pslibrary's, regenerated with an added f projector that was set by agreement with VASP.", "Pr's filled 4f level can really lie above the anions' bands, and narrow the gap greatly.", "The gap in r²SCAN is usually too narrow, unless a real 4f level lies inside it."], "caution": "Some of these results are doubtful; see the notes after them.", "structure": {"origin_choice": 2, "cell": {"a": 4.784, "c": 11.135}, "sites": [["Na", "4a", 0, 0.75, 0.125], ["Pr", "4b", 0, 0.25, 0.375], ["O", "8e", 0, 0.25, 0.156]], "relaxed_in": "r²SCAN", "starting_structure": "a calculated one from the Materials Project"}, "values": {"stable_charges": null, "transition_levels": null}, "ground_state": {"method": "r²SCAN", "program": "our DFT code", "energy_above_hull_meV_per_atom": 0, "magnetic_order_without_4f_moments": "none"}, "notes_on_the_results": {"notes": ["The band edges are HSE06's, by our DFT code, 4.7 eV apart. Aligned by the mean electrostatic potential, HSE06's valence-band top lies 0.74 eV below r²SCAN's, and its conduction-band bottom 0.11 eV above r²SCAN's, whose gap is 3.89 eV with the supercell's settings. The 4f electrons of Pr are held in the core, so any band edge, level or trapping that they would bring is left out. Unless it is said below, a deep level stays put while those edges move, so its depth changes by that edge's shift.", "The defect's levels aren't settled, since at a charge of +2 a run didn't finish or didn't settle.", "The study goes on without counting those runs of the defect, so none of the numbers below is settled. As the Fermi level rises through the gap, the defect's charge goes from +2 to +1, then 0, then −1. (+2/+1) lies 1.97 eV above the valence-band top and 2.77 eV below the conduction-band bottom. (+1/0) lies 2.98 eV above the valence-band top and 1.76 eV below the conduction-band bottom. (0/−1) lies 3.74 eV above the valence-band top and 1.00 eV below the conduction-band bottom.", "At a charge of +2, it has 4 O at 1.74 to 1.80 Å, where Pr had 6 O at 2.42 Å (of which 2 O are now 2.92 Å away), and lies 0.5 Å off the site, and 2 O atoms have moved 0.7 Å towards the defect's site. At a charge of +1, with one unpaired electron and 90% of the atoms' spin on one V, it has 4 O at 1.86 Å, where Pr had 6 O at 2.42 Å (of which 2 O are now 2.91 Å away), and lies 0.5 Å off the site. At a charge of 0, with two unpaired electrons and 97% of the atoms' spin on one V, it has 6 O at 2.00 to 2.37 Å, where Pr had 6 O at 2.42 Å. At a charge of −1, with three unpaired electrons and 98% of the atoms' spin on one V, it has 6 O at 2.23 to 2.41 Å, where Pr had 6 O at 2.42 Å.", "Formation energy, not settled: 1.28 eV with the Fermi level in mid-gap (−3.06 eV at the valence-band top and 0.89 eV at the conduction-band bottom), under the conditions of growth that favour the defect most, with chemical potentials, counted from the elements at 0 K, of −0.05 eV for V and −1.71 eV for Pr, in equilibrium with solid NaVO₂ from the Materials Project. Where the energy is below zero, the defect would form until it had moved the Fermi level. The competing phases have Pr only as trivalent, so a real phase with another valence could raise the defect's least cost.", "At a charge of +2 the defect can capture an electron from the conduction-band bottom, which frees 2.77 eV. Its luminescence isn't settled, since its levels aren't, so these numbers are only for information. The atoms then move, by 2.0 amu^½ Å in mass-weighted distance, and give 1.19 eV to phonons, so the emission peaks at 1.58 eV. Of that relaxation, 0.45 eV is the correction for the cell's size, mostly for the ions' polarisation beyond it. The motion and its forces are only those within the cell. By the forces that set off that motion, the phonons' mean energy is 77 meV, and so the Huang–Rhys factor is 15. That makes the band 0.71 eV wide at half its height in the cold, and 0.75 eV at 300 K. The two states' parabolas cross 0.52 eV up, which is the classical barrier to capture without light. Any error in HSE06's gap passes into these energies.", "At a charge of +2 and 0 at least one starting structure didn't settle, or rearranged the whole cell, and is left out. Where V has a partly filled d or f shell, its levels are less sure, since r²SCAN misplaces such a shell.", "The remaining notes are on the crystal's structure and ground state.", "Learned potentials relaxed some other structures of this formula and put them higher, and DFT didn't calculate them, so one may still be lower."]}, "run_times": {"this_property": ["Our DFT code, r²SCAN single point (8 atoms, 75 k-points): 6 s on 4 vCPUs (Intel Xeon).", "Our DFT code, HSE06 single point with band energies (8 atoms, 75 k-points, bands at 2 k-points): 24 s on 16 vCPUs (AMD EPYC).", "Our DFT code, r²SCAN single point with band energies (8 atoms, 147 k-points, bands at 4 k-points): 8 s on 4 vCPUs (Intel Xeon).", "Our DFT code, r²SCAN DFPT Γ-point phonons, permittivity and Born charges with their ground state (8 atoms, 75 k-points, 144-point k-mesh for the field's response in a reduced basis, 384-point k-mesh for the sum of the electric susceptibility): 3.3 min on 4 vCPUs (AMD EPYC).", "pydefect, finite-size charge corrections, 42 runs: 2 to 4 s each on 4 vCPUs, summing to 95 s.", "Its runs, timed or not, include those on the perfect crystal, and any on an element, but not those behind its hull of competing phases."]}}